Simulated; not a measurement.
{"formula": "RbBr", "space_group": "Fm-3m", "property": "relaxed structure and ground state", "method": {"name": "vdW-DF3-opt2", "program": "VASP 6.6.1", "in_general": "The crystal is relaxed with density functional theory in VASP, a plane-wave PAW code, using vdW-DF3-opt2, a nonlocal van der Waals functional, with spin. DFT starts from a learned potential's guess (PET-MAD or PET-OMat) where that lies near the starting structure, and from the starting structure too where the guess goes far. A few collinear magnetic orders are tried wherever a moment survives, and the relaxation keeps the starting symmetry unless such an order lowers it. All this is at 0 K, for perfectly ordered crystals, without zero-point energy, spin–orbit coupling or a Hubbard U. VASP gives the energies, forces and stresses, and our own optimiser moves the atoms and the cell, with the stress corrected for the finite cutoff."}, "structure": {"cell": {"a": 6.834}, "sites": [["Rb", "4a", 0, 0, 0], ["Br", "4b", 0.5, 0.5, 0.5]], "relaxed_in": "vdW-DF3-opt2", "starting_structure": "a measured one from the Crystallography Open Database", "before_relaxation": {"space_group": "Fm-3m", "cell": {"a": 6.877}, "sites": [["Rb", "4a", 0, 0, 0], ["Br", "4b", 0.5, 0.5, 0.5]]}}, "values": {"volume_Å3_per_atom": 39.9, "density_g_per_cm3": 3.44, "formation_energy_eV_per_atom": -1.798, "band_gap_eV": 4.1, "least_direct_gap_eV": 4.1, "magnetic_order": "none"}, "measured": ["Measured at an unlisted temperature: a = 6.877 Å (source paper unknown; COD 9009737). That cell is probably in the old kX units, and so may be 0.2% too short. The relaxed volume is 1.9% smaller.", "That cell is probably in kX units, and so 0.2% too short, which makes its volume 0.6% too small."], "notes_on_the_results": {"notes": ["Relaxed RbBr: space group Fm-3m, 2 atoms in the primitive cell, 39.90 Å³ per atom, 3.44 g/cm³", "Neighbours: Rb has 6 Br at 3.42 Å [RbBr₆ octahedron]. Br has 6 Rb at 3.42 Å.", "Formation energy: −1.798 eV per atom, from bcc Rb (space group Im-3m) and solid Br₂ (space group Cmce).", "Magnetism: no moments survive from a start with parallel spins.", "Band gap (vdW-DF3-opt2): 4.10 eV, direct, at Γ."]}, "run_times": {"this_calculation": ["VASP, vdW-DF3-opt2 single point (2 atoms, 4×4×4 k-mesh, spin-polarised, light settings): 14 s on 16 vCPUs (Intel Xeon).", "The learned potential PET-OMat, finite-difference Hessian to precondition DFT's relaxation, 2 runs (2 atoms): 8 to 10 s each on 4 vCPUs (AMD EPYC).", "VASP, vdW-DF3-opt2 relaxation, 2 runs (2 atoms): 37 s (6×6×6 k-mesh, 3 steps) and 52 s (4×4×4 k-mesh, 4 steps) on 16 vCPUs (AMD EPYC).", "VASP, vdW-DF3-opt2 single point with band energies (2 atoms, 5×5×5 k-mesh, bands at 49 k-points): 27 s on 16 vCPUs (AMD EPYC).", "Together these used 36 vCPU-minutes."]}}